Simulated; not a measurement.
{"formula": "Hf4CN2", "space_group": "C2/m", "property": "Bader charges", "method": {"name": "r²SCAN, with Bader's analysis of the density", "program": "our DFT code", "known_error": "In our tests on over 100 crystals, our DFT code's and VASP's mean charges of an element differed by 0.01 e in the median, and by about 0.3 e at most, in perchlorates, where our DFT code's match a calculation with all the electrons."}, "notes": ["Sites are numbered by element in the order of the structure's list, and are given only where an element's atoms differ by 0.05 e or more.", "A Bader charge is not an oxidation state: in a salt it's usually smaller, and in an alloy it also counts how the atoms share the space.", "Our own script averages the atoms' charges, and gives any maximum of the density on a bond between two like atoms of a non-metal or metalloid to those atoms.", "Electrons between the atoms, as in an electride, count as an atom's unless the density has a maximum there.", "The values leave out spin–orbit coupling."], "structure": {"cell": {"a": 11.953, "b": 3.223, "c": 5.524, "beta": 116.8}, "sites": [["Hf", "4i", 0.1284, 0, 0.4552], ["Hf", "4i", 0.3734, 0, 0.0306], ["C", "2a", 0, 0, 0], ["N", "4i", 0.2609, 0, 0.2636]], "relaxed_in": "r²SCAN", "starting_structure": "a calculated one from the Alexandria database"}, "values": {"mean_charges_e": {"Hf": 1.55, "C": -2.31, "N": -1.94}, "charges_of_unlike_sites_e": {"Hf1": 1.42, "Hf2": 1.67}, "mean_basin_volumes_Å3": {"Hf": 14.3, "C": 13.9, "N": 12.0}}, "ground_state": {"method": "r²SCAN", "program": "our DFT code", "energy_above_hull_meV_per_atom": 102, "magnetic_order": "none"}, "run_times": {"this_property": ["Our DFT code, r²SCAN single point with Bader charges (7 atoms, 1,024 k-points): 19 s on 16 vCPUs (AMD EPYC)."]}}